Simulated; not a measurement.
{"formula": "C12H12BiI3N2", "space_group": "P-1", "property": "point defect", "of": {"defect": "H vacancy", "site": ["H", "2i", 0.3671, 0.7502, 0.2788]}, "method": {"name": "r²SCAN+rVV10 supercell at one k-point, searched from several starting structures in PBEsol, corrected for its size, and set against HSE06's band edges", "program": "VASP 6.6.1, with our DFT code for the band edges and the permittivity, and pydefect 0.10.1 for the correction"}, "notes": ["Only the nearest neighbours are listed, so longer bonds may be left out.", "The remaining notes are on the crystal's structure and ground state.", "Without spin–orbit coupling, the gap in r²SCAN+rVV10 of a compound of Pb, Bi or Po can be far wider than the real one, as it is in PbTe and Bi₂Te₃.", "With spin–orbit coupling a gap in r²SCAN+rVV10 is usually too narrow, so it needn't be nearer the real one than the gap without."], "caution": "Some of these results are doubtful; see the notes after them.", "structure": {"cell": {"a": 9.194, "b": 9.843, "c": 10.822, "alpha": 67.88, "beta": 71.73, "gamma": 83.58}, "sites": [["N", "2i", 0.1224, 0.142, 0.1962], ["N", "2i", 0.2683, 0.2307, 0.7271], ["H", "2i", 0.0062, 0.6812, 0.8864], ["H", "2i", 0.1146, 0.4013, 0.6969], ["H", "2i", 0.1709, 0.5054, 0.0928], ["H", "2i", 0.2626, 0.9789, 0.2807], ["H", "2i", 0.2952, 0.5885, 0.6666], ["H", "2i", 0.2907, 0.4943, 0.3553], ["H", "2i", 0.3671, 0.7502, 0.2788], ["H", "2i", 0.4233, 0.5581, 0.0999], ["H", "2i", 0.4368, 0.0747, 0.7519], ["H", "2i", 0.4221, 0.3502, 0.3933], ["H", "2i", 0.4467, 0.5871, 0.8604], ["H", "2i", 0.4511, 0.1507, 0.2663], ["C", "2i", 0.0975, 0.2865, 0.145], ["C", "2i", 0.1965, 0.3895, 0.1336], ["C", "2i", 0.23, 0.3717, 0.7035], ["C", "2i", 0.248, 0.0966, 0.2374], ["C", "2i", 0.3272, 0.3432, 0.1774], ["C", "2i", 0.3317, 0.4756, 0.686], ["C", "2i", 0.3522, 0.1928, 0.2294], ["C", "2i", 0.4105, 0.1896, 0.7332], ["C", "2i", 0.4081, 0.459, 0.3187], ["C", "2i", 0.4353, 0.4487, 0.174], ["C", "2i", 0.4802, 0.4341, 0.6925], ["C", "2i", 0.4814, 0.7128, 0.2835], ["Bi", "2i", 0.0714, 0.0459, 0.7656], ["I", "2i", 0.0173, 0.7321, 0.4686], ["I", "2i", 0.1935, 0.8338, 0.0251], ["I", "2i", 0.3007, 0.9038, 0.599]], "relaxed_in": "r²SCAN+rVV10", "starting_structure": "a measured one from the Crystallography Open Database"}, "values": {"stable_charges": null, "transition_levels": null, "formation_energy_with_fermi_level_at_valence_band_top_eV": null, "formation_energy_with_fermi_level_in_mid_gap_eV": null}, "ground_state": {"method": "r²SCAN+rVV10", "program": "our DFT code", "energy_above_hull_meV_per_atom": 170, "magnetic_order": "none"}, "notes_on_the_results": {"notes": ["Charges from +3 to −1 were calculated, in a supercell of 120 atoms whose images lie 11.6 Å apart. There, at one mean-value k-point, away from Γ, VASP relaxed twelve defect structures with PBEsol, and then, with r²SCAN+rVV10, the best at each charge that the defect held. A relaxation stops, often at its first step in the second functional, once it is predicted to gain under 4 meV more in the first or 8 meV in the second, and that gain is counted. One that runs out of steps may have up to 50 meV left. The size correction (after Kumagai and Oba) uses a static permittivity of 4.8 to 6.1 by axis. Of three sites it is on the one that is lowest at a charge of +1, by 0.66 and 1.66 eV in PBEsol. Its other charges were started only there, and on another site its levels may differ. Of the twelve sites that H has, only three were calculated.", "The band edges are HSE06's, by our DFT code, 3.3 eV apart. Aligned by the mean electrostatic potential, HSE06's valence-band top lies 0.32 eV below r²SCAN+rVV10's, and its conduction-band bottom 0.32 eV above r²SCAN+rVV10's, whose gap is 2.66 eV with the supercell's settings. These values leave out spin–orbit coupling, which narrows the ground state's gap by 0.41 eV. Unless it is said below, a deep level stays put while those edges move, so its depth changes by that edge's shift.", "The defect's levels aren't settled, since at a charge of +3, +2 and −1 the whole cell rearranged.", "The study goes on without counting those runs of the defect, so none of the numbers below is settled. That leaves no calculated state at a charge of +3, +2 and −1, though one there may be stable. It may lie far lower, so any formation energy below may be far too high, and any charge beyond those that were calculated is a guess. As the Fermi level rises through the gap, the defect's charge goes from +1 to 0. (+1/0) lies 1.57 eV above the valence-band top and 1.73 eV below the conduction-band bottom.", "At a charge of +1, one I atom nearby moves 1.6 Å towards the site, and then has 1 C at 2.12 Å. At a charge of 0, with one unpaired electron and 69% of the atoms' spin on one Bi, one I atom nearby moves 2.1 Å towards the site, and then has 1 C at 2.12 Å.", "Formation energy, not settled: 2.44 eV with the Fermi level in mid-gap (0.87 eV at the valence-band top and 2.44 eV at the conduction-band bottom), with a chemical potential, counted from the element at 0 K, of −0.32 eV for H, in equilibrium with elemental C, solid CH₄ from the Materials Project and solid NH₄I from the Materials Project. By these energies the crystal can't form from H₂, I₂ and N₂ at 1000 K and 1 bar (−0.71 eV for H, −1.06 eV for I and −1.03 eV for N), so, of the growths that its competing phases allow, the one that needs the least of those gases is taken, whether or not it is the best. These energies put the crystal 170 meV per atom above its competing phases of other formulas, so it is taken as level with them, which narrows the chemical potentials' range or fixes them.", "At a charge of +1 the defect can capture an electron from the conduction-band bottom, which frees 1.73 eV. Its luminescence isn't settled, since its levels aren't, so these numbers are only for information. The atoms then move, by 11.9 amu^½ Å in mass-weighted distance, and give 0.87 eV to phonons, so the emission peaks at 0.86 eV. Of that relaxation, 0.12 eV is the correction for the cell's size, mostly for the ions' polarisation beyond it. The motion and its forces are only those within the cell. By the forces that set off that motion, the phonons' mean energy is 27 meV, and so the Huang–Rhys factor is 32. That makes the band 0.36 eV wide at half its height in the cold, and 0.52 eV at 300 K. The two states' parabolas cross 0.21 eV up, which is the classical barrier to capture without light. Any error in HSE06's gap passes into these energies.", "At a charge of +3 and +2 at least one starting structure didn't settle, or rearranged the whole cell, and is left out.", "These further numbers aren't settled. States at a charge of +3 and −1 aren't counted, since the whole cell rearranged. If they are counted, then by r²SCAN+rVV10's own states, at +3, +1, 0 and −1, (0/−1) lies 0.79 eV below the conduction-band bottom, and the uncounted state at a charge of +3 misses being stable by 0.42 eV.", "The remaining notes are on the crystal's structure and ground state.", "The ground state's band edges weren't searched for again with spin–orbit coupling, so its gap with that may be too wide."], "on_the_method": {"known_error": "This sort of defect wasn't checked systematically, but donors' levels deeper than 0.1 eV were 0.4 eV from measured ones on average, and anion vacancies' 0.6 eV; formation energies were 0.5 eV off for Schottky and Frenkel pairs, nearly all in halides, and a like calculation of neutral oxygen vacancies was 0.8 eV off."}}, "run_times": {"this_property": ["Our DFT code, r²SCAN single point, 2 runs (60 atoms): 13 s (12 k-points) and 32 s (48 k-points) on 16 vCPUs (AMD EPYC).", "Our DFT code, r²SCAN single point with band energies, 3 runs (60 atoms): from 32 s (12 k-points, bands at 38 k-points) to 37 s (12 k-points, bands at 68 k-points) on 16 vCPUs (AMD EPYC), summing to 1.7 min.", "Our DFT code, HSE06 single point with band energies (60 atoms, 8 k-points, bands at 1 k-point): 4.9 min on 32 vCPUs (AMD EPYC).", "Our DFT code, r²SCAN DFPT Γ-point phonons, permittivity and Born charges with their ground state (60 atoms, 18 k-points, further k-points of its own for the field's response): 6.1 min on 16 vCPUs (AMD EPYC).", "pydefect, finite-size charge corrections, 16 runs: 2 to 3 s each on 4 vCPUs (AMD EPYC), summing to 40 s.", "Its runs, timed or not, include those on the perfect crystal, and any on an element, but not those behind its hull of competing phases."]}}